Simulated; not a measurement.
{"material": "Zr₂Cu on H-terminated diamond(110)", "family": "contacts to diamond", "design": {"semiconductor": "diamond", "face": "(110)", "contact": "Zr2Cu", "termination": "H"}, "name": "Zr₂Cu on H-terminated diamond(110)", "semiconductor": "diamond", "semiconductor_face": "(110)", "contact": "Zr2Cu", "contact_structure": "relaxed from COD 1524981", "contact_space_group": "I4/mmm", "spin": "none, so any magnetic order is left out", "terminating_element": "H", "segregated_element": null, "method": "Periodic cells of alternating semiconductor and contact, each with two interfaces and its own orientation of the contact, which takes the strain. The learned potential PET-MAD chose each cell's endings and arrangement. Our DFT code then relaxed all but the semiconductor's middle in r²SCAN (PAW, 480 eV). A barrier joins r²SCAN's Fermi level to the bulk's HSE06 band edges through the electrostatic potential in that middle, with spin–orbit coupling in the valence edge. It and the interface energy are means of the cell's two interfaces. The interface energy is against the bulk semiconductor and the strained contact, whose strain energy is the learned potential's, at the chemical potentials given, which are in the middle of any range that is left free, and against the pure element for any added atoms. That with no reservoir has each cell at the potentials that favour it least, of those that the two crystals allow. A relaxation has settled once its forces are under 0.12 eV/Å and the next step promises under 0.03 eV, or once they are under 0.35 eV/Å and two steps have gained under 0.03 eV.", "check_against_measurements": {"summary": "This method failed its comparison with measurements on such contacts. Against published hole barriers of 38 contacts on bare or terminated diamond, it was 0.62 eV off (root mean square), and 0.31 eV too high on average. The difference between two contacts or terminations was 0.66 eV off, which ties with the 0.67 eV of predicting none. Compounds and interface energies are unchecked. That comparison came before terminated faces were made to keep their order, and a rerun of most of those cases was no better. The calculated gap is 5.30 eV, against a measured 5.47 (as quoted by Baumann and Nemanich, Journal of Applied Physics 83, 2072, 1998). So these values are this method's, and aren't known to be a real contact's.", "properties": {}}, "notes": ["every interface is clean and at 0 K; the search lets the outer 3 to 4 Å of each crystal mix, which for a reactive metal can take up most or all of the contact, as that may be only 11 Å thick", "the search is short and can miss the lowest arrangement, and the barriers have no image lowering or band bending", "the k-mesh is shifted to leave out the zone's centre, so states at a band's very edge aren't sampled; a negative barrier means that the Fermi level lies in the band, and its size is rough", "VASP supplied the band edges' small steps from the k-mesh to the true extrema, and the spin–orbit shift", "each face has one terminating atom for each of its outer atoms, and the search favoured arrangements that keep that layer on it under the contact"], "caution": "Some of these results are doubtful; see the notes after them.", "electron_barrier_eV": 4.6, "hole_barrier_eV": 0.7, "hse06_band_gap_eV": 5.3, "interface_energy_J_per_m2": 0.8, "interface_energy_with_no_reservoir_J_per_m2": 0.88, "values_are": "means over the cells", "cells_without_a_result": 0, "barrier_standard_error_eV": 0.19, "barrier_standard_error_is": "from these cells' scatter", "chemical_potentials_against_the_elements_eV": {"C": 0.0, "Zr": -0.1, "Cu": -0.2}, "cells": [{"contact_face": "(001)", "contact_strains_percent": [5.0, -1.0], "area_angstrom2": 53.8, "formula": "C180H24Cu10Zr30", "electron_barrier_eV": 4.41, "hole_barrier_eV": 0.89, "interface_energy_J_per_m2": 0.78, "rough_electron_barriers_at_the_semiconductors_upper_and_lower_faces_from_the_field_in_its_middle_eV": [4.48, 4.33], "k_mesh": [4, 4, 1], "largest_force_eV_per_angstrom": 0.195, "relaxation_settled": true, "thickest_mixed_layer_angstrom": 0.0, "contact_atoms": 40, "contact_atoms_over_3.6_angstrom_from_the_semiconductors": 40, "structure_from_the_learned_potential": {"lattice_angstrom": [[0.0, 7.121, 0.0], [-7.553, 0.0, 0.0], [-0.915, 1.417, 39.182]], "species": ["Zr", "Zr", "Zr", "Zr", "Zr", "Zr", "Zr", "Zr", "Zr", "Zr", "H", "H", "H", "H", "H", "H", "H", "H", "H", "H", "H", "H", "C", "C", "C", "C", "C", "C", "C", "C", "C", "C", "C", "C", "C", "C", "C", "C", "C", "C", "C", "C", "C", "C", "C", "C", "C", "C", "C", "C", "C", "C", "C", "C", "C", "C", "C", "C", "C", "C", "C", "C", "C", "C", "C", "C", "C", "C", "C", "C", "C", "C", "C", "C", "C", "C", "C", "C", "C", "C", "C", "C", "C", "C", "C", "C", "C", "C", "C", "C", "C", "C", "C", "C", "C", "C", "C", "C", "C", "C", "C", "C", "C", "C", "C", "C", "C", "C", "C", "C", "C", "C", "C", "C", "C", "C", "C", "C", "C", "C", "C", "C", "C", "C", "C", "C", "C", "C", "C", "C", "C", "C", "C", "C", "C", "C", "C", "C", "C", "C", "C", "C", "C", "C", "C", "C", "C", "C", "C", "C", "C", "C", "C", "C", "C", "C", "C", "C", "C", "C", "C", "C", "C", "C", "C", "C", "C", "C", "C", "C", "C", "C", "C", "C", "C", "C", "C", "C", "C", "C", "C", "C", "C", "C", "C", "C", "C", "C", "C", "C", "C", "C", "C", "C", "C", "C", "C", "C", "C", "C", "C", "C", "H", "H", "H", "H", "H", "H", "H", "H", "H", "H", "H", "H", "Zr", "Zr", "Zr", "Zr", "Zr", "Zr", "Zr", "Zr", "Zr", "Zr", "Cu", "Cu", "Cu", "Cu", "Cu", "Zr", "Zr", "Zr", "Zr", "Zr", "Zr", "Zr", "Zr", "Zr", "Zr", "Cu", "Cu", "Cu", "Cu", "Cu"], "cartesian_positions_angstrom": [[-5.324, 1.179, -15.826], [-3.813, 5.45, -15.822], [-2.303, 2.602, -15.822], [-6.836, 4.026, -15.821], [-0.792, 6.872, -15.824], [-4.572, 3.315, -13.839], [-6.082, 6.166, -13.844], [-3.063, 0.464, -13.842], [-7.594, 1.885, -13.845], [-1.554, 4.734, -13.836], [-7.563, 3.24, -10.328], [-1.269, 1.208, -10.33], [-2.525, 3.251, -10.327], [-5.042, 6.808, -10.326], [-3.772, 1.205, -10.331], [-7.552, 6.811, -10.324], [-6.294, 4.771, -10.322], [-5.032, 3.257, -10.333], [-6.298, 1.211, -10.336], [-3.785, 4.766, -10.323], [-2.525, 6.799, -10.33], [-1.268, 4.762, -10.324], [-7.558, 2.649, -9.407], [-6.296, 1.801, -9.414], [-5.039, 6.215, -9.406], [-2.522, 2.653, -9.411], [-1.266, 1.801, -9.41], [-7.558, 6.21, -9.409], [-3.778, 1.8, -9.411], [-6.296, 5.364, -9.402], [-5.037, 2.654, -9.419], [-3.783, 5.359, -9.403], [-2.526, 6.213, -9.404], [-1.267, 5.36, -9.407], [-6.299, 4.445, -8.18], [-5.043, 3.559, -8.185], [-1.256, 0.89, -8.182], [-6.297, 0.89, -8.185], [-7.557, 3.562, -8.181], [-3.777, 0.887, -8.183], [-2.522, 3.558, -8.179], [-7.554, 0.002, -8.18], [-3.781, 4.44, -8.18], [-1.264, 4.443, -8.18], [-5.037, 7.128, -8.177], [-2.516, 0.006, -8.176], [-1.263, 1.78, -6.921], [-6.3, 5.338, -6.922], [-2.525, 2.666, -6.92], [-5.042, 2.671, -6.923], [-3.785, 1.777, -6.922], [-6.298, 1.778, -6.923], [-1.261, 5.334, -6.919], [-5.039, 6.23, -6.92], [-7.557, 2.67, -6.92], [-7.559, 6.232, -6.919], [-3.78, 5.335, -6.921], [-2.52, 6.229, -6.92], [-2.52, 3.557, -5.664], [-6.294, 4.45, -5.664], [-1.259, 0.889, -5.665], [-5.035, 3.56, -5.668], [-5.04, -0.003, -5.662], [-3.777, 4.451, -5.659], [-3.779, 0.886, -5.667], [-2.519, -0.002, -5.662], [-7.554, 7.117, -5.66], [-7.553, 3.559, -5.662], [-6.298, 0.89, -5.666], [-1.261, 4.447, -5.662], [-1.261, 5.339, -4.406], [-6.298, 5.339, -4.406], [-5.04, 6.229, -4.404], [-1.259, 1.78, -4.407], [-2.519, 2.67, -4.406], [-7.552, 2.668, -4.405], [-3.779, 5.344, -4.403], [-6.291, 1.78, -4.408], [-5.033, 2.672, -4.408], [-2.518, 6.23, -4.405], [-0.002, 6.229, -4.403], [-3.776, 1.777, -4.409], [0.0, 0.0, -3.147], [-1.259, 4.451, -3.147], [0.0, 3.561, -3.147], [-1.259, 0.89, -3.147], [-5.036, 0.0, -3.147], [-6.294, 4.451, -3.147], [-5.036, 3.561, -3.147], [-6.294, 0.89, -3.147], [-2.518, 0.0, -3.147], [-3.777, 4.451, -3.147], [-2.518, 3.561, -3.147], [-3.777, 0.89, -3.147], [-6.294, 1.78, -1.888], [0.0, 6.231, -1.888], [-6.294, 5.341, -1.888], [0.0, 2.67, -1.888], [-3.777, 1.78, -1.888], [-5.036, 6.231, -1.888], [-3.777, 5.341, -1.888], [-5.036, 2.67, -1.888], [-1.259, 1.78, -1.888], [-2.518, 6.231, -1.888], [-1.259, 5.341, -1.888], [-2.518, 2.67, -1.888], [-5.036, 3.561, -0.629], [-6.294, 0.89, -0.629], [-5.036, 0.0, -0.629], [-6.294, 4.451, -0.629], [-2.518, 3.561, -0.629], [-3.777, 0.89, -0.629], [-2.518, 0.0, -0.629], [-3.777, 4.451, -0.629], [0.0, 3.561, -0.629], [-1.259, 0.89, -0.629], [0.0, 0.0, -0.629], [-1.259, 4.451, -0.629], [-3.777, 5.341, 0.629], [-5.036, 2.67, 0.629], [-3.777, 1.78, 0.629], [-5.036, 6.231, 0.629], [-1.259, 5.341, 0.629], [-2.518, 2.67, 0.629], [-1.259, 1.78, 0.629], [-2.518, 6.231, 0.629], [-6.294, 5.341, 0.629], [-7.553, 2.67, 0.629], [-6.294, 1.78, 0.629], [-7.553, 6.231, 0.629], [-2.518, 0.0, 1.888], [-3.777, 4.451, 1.888], [-2.518, 3.561, 1.888], [-3.777, 0.89, 1.888], [0.0, 0.0, 1.888], [-1.259, 4.451, 1.888], [0.0, 3.561, 1.888], [-1.259, 0.89, 1.888], [-5.036, 0.0, 1.888], [-6.294, 4.451, 1.888], [-5.036, 3.561, 1.888], [-6.294, 0.89, 1.888], [-1.259, 1.78, 3.147], [-2.518, 6.231, 3.147], [-1.259, 5.341, 3.147], [-2.518, 2.67, 3.147], [-6.294, 1.78, 3.147], [-7.553, 6.231, 3.147], [-6.294, 5.341, 3.147], [-7.553, 2.67, 3.147], [-3.777, 1.78, 3.147], [-5.036, 6.231, 3.147], [-3.777, 5.341, 3.147], [-5.036, 2.67, 3.147], [-7.556, 3.56, 4.406], [-6.296, 4.45, 4.405], [-5.032, 0.001, 4.406], [-2.517, -0.0, 4.405], [-1.258, 4.453, 4.405], [-2.515, 3.561, 4.407], [-5.037, 3.559, 4.408], [-3.774, 0.89, 4.403], [-6.292, 0.89, 4.406], [-1.258, 0.888, 4.406], [-3.777, 4.449, 4.406], [-7.551, 0.0, 4.407], [-3.778, 1.775, 5.662], [-2.517, 6.232, 5.663], [0.001, 2.67, 5.663], [-3.778, 5.341, 5.664], [-5.034, 2.669, 5.665], [-1.259, 1.78, 5.661], [-1.258, 5.341, 5.663], [-6.295, 5.337, 5.665], [-2.521, 2.668, 5.663], [-5.038, 6.232, 5.662], [-6.294, 1.776, 5.667], [-7.552, 6.23, 5.663], [-3.776, 0.888, 6.921], [-5.034, 0.004, 6.921], [-2.518, 0.006, 6.919], [-1.258, 0.889, 6.92], [-6.296, 0.884, 6.927], [-0.002, -0.0, 6.923], [-1.259, 4.446, 6.917], [0.002, 3.564, 6.919], [-5.032, 3.564, 6.923], [-6.291, 4.446, 6.925], [-2.516, 3.561, 6.92], [-3.772, 4.45, 6.924], [-5.038, 6.219, 8.154], [-3.78, 1.798, 8.15], [-2.517, 6.211, 8.143], [-1.255, 1.802, 8.15], [-2.519, 2.649, 8.148], [0.002, 6.209, 8.152], [-6.292, 1.798, 8.153], [-1.258, 5.357, 8.145], [-3.78, 5.362, 8.153], [-5.036, 2.656, 8.153], [-6.291, 5.356, 8.155], [0.004, 2.657, 8.152], [-5.031, 6.817, 9.07], [-1.259, 1.202, 9.066], [-2.522, 6.808, 9.06], [-3.779, 1.2, 9.067], [-2.515, 3.242, 9.068], [-5.034, 3.251, 9.073], [0.005, 3.248, 9.074], [-3.785, 4.763, 9.07], [0.0, 6.806, 9.069], [-6.287, 1.196, 9.067], [-6.297, 4.759, 9.073], [-1.251, 4.767, 9.068], [-1.717, 1.169, 12.561], [-4.736, 6.871, 12.562], [-0.207, 5.44, 12.566], [-3.227, 4.02, 12.566], [-6.248, 2.6, 12.567], [-6.998, 0.461, 14.543], [-3.976, 1.885, 14.545], [-2.466, 6.158, 14.545], [-5.488, 4.736, 14.546], [-0.955, 3.307, 14.547], [-1.712, 1.174, 16.236], [-0.202, 5.449, 16.233], [-6.244, 2.599, 16.232], [-4.735, 6.874, 16.234], [-3.224, 4.024, 16.233], [-6.996, 0.458, 17.904], [-5.486, 4.731, 17.904], [-3.975, 1.883, 17.904], [-2.465, 6.154, 17.904], [-0.954, 3.307, 17.904], [-1.708, 1.171, 20.0], [-0.198, 5.443, 20.0], [-6.24, 2.595, 20.0], [-4.73, 6.868, 20.0], [-3.22, 4.019, 20.0], [-3.974, 1.886, 21.656], [-2.465, 6.158, 21.652], [-0.956, 3.311, 21.656], [-6.998, 0.461, 21.656], [-5.487, 4.737, 21.655]]}, "structure_relaxed_in_r2scan": {"lattice_angstrom": [[0.0, 7.121, 0.0], [-7.553, 0.0, 0.0], [-0.913, 1.415, 38.282]], "species": ["Zr", "Zr", "Zr", "Zr", "Zr", "Zr", "Zr", "Zr", "Zr", "Zr", "H", "H", "H", "H", "H", "H", "H", "H", "H", "H", "H", "H", "C", "C", "C", "C", "C", "C", "C", "C", "C", "C", "C", "C", "C", "C", "C", "C", "C", "C", "C", "C", "C", "C", "C", "C", "C", "C", "C", "C", "C", "C", "C", "C", "C", "C", "C", "C", "C", "C", "C", "C", "C", "C", "C", "C", "C", "C", "C", "C", "C", "C", "C", "C", "C", "C", "C", "C", "C", "C", "C", "C", "C", "C", "C", "C", "C", "C", "C", "C", "C", "C", "C", "C", "C", "C", "C", "C", "C", "C", "C", "C", "C", "C", "C", "C", "C", "C", "C", "C", "C", "C", "C", "C", "C", "C", "C", "C", "C", "C", "C", "C", "C", "C", "C", "C", "C", "C", "C", "C", "C", "C", "C", "C", "C", "C", "C", "C", "C", "C", "C", "C", "C", "C", "C", "C", "C", "C", "C", "C", "C", "C", "C", "C", "C", "C", "C", "C", "C", "C", "C", "C", "C", "C", "C", "C", "C", "C", "C", "C", "C", "C", "C", "C", "C", "C", "C", "C", "C", "C", "C", "C", "C", "C", "C", "C", "C", "C", "C", "C", "C", "C", "C", "C", "C", "C", "C", "C", "C", "C", "C", "C", "H", "H", "H", "H", "H", "H", "H", "H", "H", "H", "H", "H", "Zr", "Zr", "Zr", "Zr", "Zr", "Zr", "Zr", "Zr", "Zr", "Zr", "Cu", "Cu", "Cu", "Cu", "Cu", "Zr", "Zr", "Zr", "Zr", "Zr", "Zr", "Zr", "Zr", "Zr", "Zr", "Cu", "Cu", "Cu", "Cu", "Cu"], "cartesian_positions_angstrom": [[-5.334, 1.181, -15.265], [-3.824, 5.454, -15.266], [-2.312, 2.604, -15.267], [-6.844, 4.029, -15.265], [-0.801, 6.878, -15.265], [-4.578, 3.318, -13.25], [-6.089, 6.166, -13.246], [-3.068, 0.468, -13.251], [-7.601, 1.893, -13.246], [-1.559, 4.74, -13.251], [-7.543, 3.238, -10.338], [-1.262, 1.215, -10.34], [-2.515, 3.232, -10.343], [-5.031, 6.798, -10.346], [-3.776, 1.213, -10.35], [-7.563, 6.796, -10.34], [-6.303, 4.773, -10.342], [-5.035, 3.238, -10.347], [-6.278, 1.214, -10.34], [-3.777, 4.777, -10.343], [-2.522, 6.797, -10.346], [-1.26, 4.774, -10.342], [-7.548, 2.648, -9.412], [-6.287, 1.8, -9.413], [-5.037, 6.211, -9.416], [-2.516, 2.652, -9.414], [-1.258, 1.802, -9.412], [-7.556, 6.21, -9.414], [-3.771, 1.798, -9.42], [-6.296, 5.36, -9.415], [-5.029, 2.649, -9.418], [-3.78, 5.358, -9.414], [-2.525, 6.211, -9.417], [-1.264, 5.364, -9.414], [-6.294, 4.449, -8.185], [-5.036, 3.563, -8.189], [-1.258, 0.888, -8.184], [-6.297, 0.887, -8.185], [-7.552, 3.561, -8.184], [-3.78, 0.886, -8.191], [-2.516, 3.563, -8.185], [-7.555, -0.0, -8.184], [-3.776, 4.447, -8.185], [-1.256, 4.448, -8.187], [-5.039, 7.122, -8.186], [-2.518, 0.004, -8.189], [-1.259, 1.779, -6.921], [-6.294, 5.34, -6.922], [-2.517, 2.672, -6.922], [-5.032, 2.671, -6.924], [-3.774, 1.777, -6.926], [-6.291, 1.779, -6.922], [-1.263, 5.343, -6.924], [-5.036, 6.233, -6.921], [-7.552, 2.669, -6.92], [-7.554, 6.229, -6.923], [-3.778, 5.339, -6.923], [-2.522, 6.233, -6.926], [-2.518, 3.559, -5.663], [-6.296, 4.45, -5.664], [-1.259, 0.89, -5.662], [-5.037, 3.559, -5.664], [-5.036, 0.001, -5.663], [-3.777, 4.45, -5.664], [-3.777, 0.892, -5.664], [-2.519, 0.0, -5.666], [-7.554, 7.12, -5.665], [-7.556, 3.56, -5.662], [-6.296, 0.891, -5.663], [-1.261, 4.451, -5.667], [-1.258, 5.34, -4.407], [-6.294, 5.34, -4.405], [-5.035, 6.231, -4.405], [-1.26, 1.781, -4.404], [-2.518, 2.67, -4.405], [-7.554, 2.67, -4.404], [-3.776, 5.341, -4.407], [-6.296, 1.781, -4.405], [-5.036, 2.669, -4.405], [-2.516, 6.232, -4.406], [0.001, 6.231, -4.406], [-3.777, 1.781, -4.404], [0.0, 0.0, -3.147], [-1.259, 4.451, -3.147], [0.0, 3.561, -3.147], [-1.259, 0.89, -3.147], [-5.036, 0.0, -3.147], [-6.294, 4.451, -3.147], [-5.036, 3.561, -3.147], [-6.294, 0.89, -3.147], [-2.518, 0.0, -3.147], [-3.777, 4.451, -3.147], [-2.518, 3.561, -3.147], [-3.777, 0.89, -3.147], [-6.294, 1.78, -1.888], [0.0, 6.231, -1.888], [-6.294, 5.341, -1.888], [0.0, 2.67, -1.888], [-3.777, 1.78, -1.888], [-5.036, 6.231, -1.888], [-3.777, 5.341, -1.888], [-5.036, 2.67, -1.888], [-1.259, 1.78, -1.888], [-2.518, 6.231, -1.888], [-1.259, 5.341, -1.888], [-2.518, 2.67, -1.888], [-5.036, 3.561, -0.629], [-6.294, 0.89, -0.629], [-5.036, 0.0, -0.629], [-6.294, 4.451, -0.629], [-2.518, 3.561, -0.629], [-3.777, 0.89, -0.629], [-2.518, 0.0, -0.629], [-3.777, 4.451, -0.629], [0.0, 3.561, -0.629], [-1.259, 0.89, -0.629], [0.0, 0.0, -0.629], [-1.259, 4.451, -0.629], [-3.777, 5.341, 0.629], [-5.036, 2.67, 0.629], [-3.777, 1.78, 0.629], [-5.036, 6.231, 0.629], [-1.259, 5.341, 0.629], [-2.518, 2.67, 0.629], [-1.259, 1.78, 0.629], [-2.518, 6.231, 0.629], [-6.294, 5.341, 0.629], [-7.553, 2.67, 0.629], [-6.294, 1.78, 0.629], [-7.553, 6.231, 0.629], [-2.518, 0.0, 1.888], [-3.777, 4.451, 1.888], [-2.518, 3.561, 1.888], [-3.777, 0.89, 1.888], [0.0, 0.0, 1.888], [-1.259, 4.451, 1.888], [0.0, 3.561, 1.888], [-1.259, 0.89, 1.888], [-5.036, 0.0, 1.888], [-6.294, 4.451, 1.888], [-5.036, 3.561, 1.888], [-6.294, 0.89, 1.888], [-1.259, 1.78, 3.147], [-2.518, 6.231, 3.147], [-1.259, 5.341, 3.147], [-2.518, 2.67, 3.147], [-6.294, 1.78, 3.147], [-7.553, 6.231, 3.147], [-6.294, 5.341, 3.147], [-7.553, 2.67, 3.147], [-3.777, 1.78, 3.147], [-5.036, 6.231, 3.147], [-3.777, 5.341, 3.147], [-5.036, 2.67, 3.147], [-7.553, 3.56, 4.407], [-6.295, 4.452, 4.407], [-5.038, -0.001, 4.407], [-2.519, -0.001, 4.406], [-1.26, 4.45, 4.406], [-2.519, 3.559, 4.408], [-5.036, 3.561, 4.405], [-3.778, 0.89, 4.407], [-6.297, 0.89, 4.406], [-1.26, 0.89, 4.407], [-3.777, 4.451, 4.405], [-7.555, -0.002, 4.407], [-3.778, 1.781, 5.666], [-2.517, 6.23, 5.665], [-0.002, 2.671, 5.667], [-3.777, 5.339, 5.665], [-5.037, 2.671, 5.663], [-1.26, 1.778, 5.668], [-1.259, 5.337, 5.666], [-6.296, 5.34, 5.667], [-2.518, 2.67, 5.666], [-5.036, 6.23, 5.666], [-6.296, 1.778, 5.666], [-7.555, 6.231, 5.666], [-3.777, 0.888, 6.928], [-5.034, -0.0, 6.931], [-2.52, 0.0, 6.928], [-1.26, 0.885, 6.931], [-6.293, 0.885, 6.93], [-0.0, 0.002, 6.93], [-1.261, 4.445, 6.93], [-0.001, 3.561, 6.932], [-5.038, 3.56, 6.928], [-6.296, 4.447, 6.93], [-2.52, 3.56, 6.931], [-3.779, 4.446, 6.928], [-5.036, 6.205, 8.158], [-3.778, 1.8, 8.157], [-2.516, 6.21, 8.158], [-1.26, 1.797, 8.162], [-2.518, 2.648, 8.16], [-0.001, 6.212, 8.161], [-6.298, 1.796, 8.161], [-1.258, 5.358, 8.159], [-3.774, 5.359, 8.157], [-5.039, 2.647, 8.156], [-6.297, 5.358, 8.161], [-0.002, 2.649, 8.162], [-5.039, 6.795, 9.084], [-1.255, 1.206, 9.087], [-2.517, 6.795, 9.083], [-3.776, 1.219, 9.084], [-2.516, 3.235, 9.086], [-5.033, 3.236, 9.081], [-0.009, 3.239, 9.085], [-3.776, 4.773, 9.083], [0.002, 6.802, 9.084], [-6.304, 1.208, 9.086], [-6.291, 4.771, 9.085], [-1.263, 4.769, 9.083], [-1.717, 1.17, 12.172], [-4.735, 6.869, 12.172], [-0.206, 5.444, 12.17], [-3.226, 4.02, 12.174], [-6.246, 2.595, 12.171], [-7.002, 0.459, 14.192], [-3.98, 1.884, 14.194], [-2.47, 6.156, 14.194], [-5.492, 4.732, 14.192], [-0.959, 3.307, 14.192], [-1.713, 1.171, 15.822], [-0.204, 5.445, 15.822], [-6.248, 2.595, 15.822], [-4.738, 6.868, 15.822], [-3.226, 4.02, 15.822], [-7.002, 0.459, 17.53], [-5.492, 4.731, 17.529], [-3.98, 1.883, 17.529], [-2.47, 6.156, 17.529], [-0.959, 3.307, 17.53], [-1.715, 1.171, 19.685], [-0.204, 5.444, 19.685], [-6.246, 2.595, 19.685], [-4.736, 6.868, 19.685], [-3.225, 4.02, 19.685], [-3.979, 1.883, 21.397], [-2.469, 6.157, 21.398], [-0.959, 3.308, 21.397], [-7.003, 0.459, 21.396], [-5.492, 4.732, 21.397]]}}, {"contact_face": "(103)", "contact_strains_percent": [0.9, -6.5], "area_angstrom2": 44.8, "formula": "C150H20Cu12Zr24", "electron_barrier_eV": 4.78, "hole_barrier_eV": 0.51, "interface_energy_J_per_m2": 0.82, "k_mesh": [4, 4, 1], "largest_force_eV_per_angstrom": 0.248, "relaxation_settled": true, "thickest_mixed_layer_angstrom": 0.0, "contact_atoms": 36, "contact_atoms_over_3.6_angstrom_from_the_semiconductors": 36, "structure_from_the_learned_potential": {"lattice_angstrom": [[-5.035, 3.561, 0.0], [-2.518, -7.121, 0.0], [-2.044, 4.124, 38.038]], "species": ["Zr", "Zr", "Zr", "Zr", "Cu", "Cu", "Cu", "Cu", "Zr", "Zr", "Zr", "Zr", "H", "H", "H", "H", "H", "H", "H", "H", "H", "H", "C", "C", "C", "C", "C", "C", "C", "C", "C", "C", "C", "C", "C", "C", "C", "C", "C", "C", "C", "C", "C", "C", "C", "C", "C", "C", "C", "C", "C", "C", "C", "C", "C", "C", "C", "C", "C", "C", "C", "C", "C", "C", "C", "C", "C", "C", "C", "C", "C", "C", "C", "C", "C", "C", "C", "C", "C", "C", "C", "C", "C", "C", "C", "C", "C", "C", "C", "C", "C", "C", "C", "C", "C", "C", "C", "C", "C", "C", "C", "C", "C", "C", "C", "C", "C", "C", "C", "C", "C", "C", "C", "C", "C", "C", "C", "C", "C", "C", "C", "C", "C", "C", "C", "C", "C", "C", "C", "C", "C", "C", "C", "C", "C", "C", "C", "C", "C", "C", "C", "C", "C", "C", "C", "C", "C", "C", "C", "C", "C", "C", "C", "C", "C", "C", "C", "C", "C", "C", "C", "C", "C", "C", "C", "C", "C", "C", "C", "C", "C", "C", "H", "H", "H", "H", "H", "H", "H", "H", "H", "H", "Zr", "Zr", "Zr", "Zr", "Cu", "Cu", "Cu", "Cu", "Zr", "Zr", "Zr", "Zr", "Zr", "Zr", "Cu", "Cu", "Zr", "Zr", "Zr", "Zr", "Cu", "Cu", "Zr", "Zr"], "cartesian_positions_angstrom": [[-2.595, -1.581, -15.971], [-5.075, 0.243, -15.968], [-2.427, -7.337, -15.912], [-4.897, -5.486, -15.842], [-5.108, -2.552, -15.635], [-2.358, -4.553, -15.61], [-6.129, -4.272, -13.629], [-3.32, -6.276, -13.616], [-3.573, -3.39, -13.466], [-3.358, -0.112, -13.417], [-6.0, -1.507, -13.223], [-0.931, -2.014, -13.373], [-3.775, 1.2, -10.333], [-6.292, -2.363, -10.33], [-1.262, -2.359, -10.327], [-5.033, 3.252, -10.331], [-3.764, -5.92, -10.326], [-3.771, -2.352, -10.326], [-5.036, -3.878, -10.33], [-2.522, -3.877, -10.328], [-5.022, -0.313, -10.324], [-2.499, -0.3, -10.319], [-3.77, -5.326, -9.406], [-5.03, 2.654, -9.413], [-3.773, -1.761, -9.403], [-1.253, -1.76, -9.404], [-3.774, 1.795, -9.412], [-6.289, -1.761, -9.405], [-5.032, -4.47, -9.409], [-5.031, -0.909, -9.402], [-2.513, -0.907, -9.405], [-2.514, -4.471, -9.404], [-5.033, -3.561, -8.178], [-2.519, 0.006, -8.177], [-2.515, -3.556, -8.178], [-1.254, -2.676, -8.177], [0.003, 0.002, -8.183], [-1.257, 0.885, -8.174], [-3.774, -2.676, -8.179], [-6.292, -2.674, -8.179], [-5.032, 0.004, -8.176], [-3.777, 0.888, -8.181], [-2.518, -4.45, -6.922], [-6.296, -1.78, -6.92], [-5.036, 2.672, -6.92], [-5.036, -0.89, -6.918], [-5.035, -4.45, -6.916], [-3.778, -1.784, -6.921], [-1.258, -1.781, -6.919], [-3.776, -5.342, -6.917], [-3.777, 1.779, -6.921], [-2.518, -0.894, -6.922], [0.001, 0.003, -5.664], [-2.517, -3.564, -5.662], [-3.779, 0.887, -5.665], [-5.036, -3.558, -5.66], [-3.773, -2.671, -5.661], [-5.037, -0.003, -5.658], [-6.295, -2.668, -5.662], [-1.259, -2.673, -5.663], [-2.518, -0.001, -5.667], [-1.259, 0.89, -5.659], [-1.258, -1.781, -4.405], [-3.776, 1.777, -4.406], [-3.78, -1.78, -4.404], [-5.036, -4.451, -4.404], [-6.3, -1.779, -4.404], [-5.039, -0.893, -4.4], [-2.519, -4.446, -4.402], [-3.774, -5.338, -4.404], [-5.034, 2.67, -4.409], [-2.519, -0.891, -4.407], [-2.518, 0.0, -3.147], [-3.777, -2.67, -3.147], [-5.036, -3.561, -3.147], [-3.777, 0.89, -3.147], [0.0, 0.0, -3.147], [-1.259, -2.67, -3.147], [-2.518, -3.561, -3.147], [-1.259, 0.89, -3.147], [-5.036, 0.0, -3.147], [-6.294, -2.67, -3.147], [-3.777, -5.341, -1.888], [-2.518, -0.89, -1.888], [-3.777, -1.78, -1.888], [-5.036, -4.451, -1.888], [-6.294, -1.78, -1.888], [-5.036, 2.67, -1.888], [-1.259, -1.78, -1.888], [-2.518, -4.451, -1.888], [-3.777, 1.78, -1.888], [-5.036, -0.89, -1.888], [-2.518, -3.561, -0.629], [-1.259, 0.89, -0.629], [-2.518, 0.0, -0.629], [-3.777, -2.67, -0.629], [-5.036, 0.0, -0.629], [-6.294, -2.67, -0.629], [0.0, 0.0, -0.629], [-1.259, -2.67, -0.629], [-5.036, -3.561, -0.629], [-3.777, 0.89, -0.629], [-1.259, -1.78, 0.629], [-2.518, -4.451, 0.629], [-3.777, -5.341, 0.629], [-2.518, -0.89, 0.629], [-3.777, 1.78, 0.629], [-5.036, -0.89, 0.629], [-6.294, -1.78, 0.629], [-5.036, 2.67, 0.629], [-3.777, -1.78, 0.629], [-5.036, -4.451, 0.629], [0.0, 0.0, 1.888], [-1.259, -2.67, 1.888], [-2.518, -3.561, 1.888], [-1.259, 0.89, 1.888], [-5.036, -3.561, 1.888], [-3.777, 0.89, 1.888], [-5.036, 0.0, 1.888], [-6.294, -2.67, 1.888], [-2.518, 0.0, 1.888], [-3.777, -2.67, 1.888], [-6.294, -1.78, 3.147], [-5.036, 2.67, 3.147], [-1.259, -1.78, 3.147], [-2.518, -4.451, 3.147], [-3.777, -1.78, 3.147], [-5.036, -4.451, 3.147], [-3.777, 1.78, 3.147], [-5.036, -0.89, 3.147], [-3.777, -5.341, 3.147], [-2.518, -0.89, 3.147], [-2.514, -7.122, 4.406], [-2.514, -3.561, 4.404], [-5.034, -3.558, 4.404], [-6.293, -2.67, 4.405], [-1.254, -2.674, 4.403], [-5.029, -0.0, 4.402], [-1.254, 0.889, 4.403], [-2.514, 0.002, 4.401], [-3.773, -2.673, 4.404], [-3.772, 0.89, 4.404], [-5.03, 2.671, 5.664], [-3.773, 1.775, 5.667], [-2.512, -0.885, 5.659], [-2.512, -4.446, 5.664], [-3.77, -5.342, 5.662], [-5.029, -0.885, 5.663], [-3.771, -1.778, 5.662], [-5.032, -4.452, 5.659], [-6.288, -1.777, 5.663], [-1.255, -1.782, 5.662], [-1.254, 0.887, 6.922], [-7.547, -3.555, 6.922], [-5.022, -3.56, 6.921], [-2.512, 0.003, 6.92], [-1.252, -2.669, 6.927], [-2.51, -3.555, 6.923], [-3.772, 0.883, 6.927], [-5.032, 0.004, 6.924], [-6.283, -2.676, 6.919], [-3.767, -2.669, 6.924], [-2.509, -0.905, 8.148], [-2.509, -4.472, 8.147], [-5.029, -4.471, 8.153], [-5.032, -0.911, 8.148], [-6.287, -1.762, 8.147], [-3.769, -5.322, 8.149], [-3.769, -1.754, 8.154], [-5.03, 2.652, 8.149], [-1.254, -1.759, 8.155], [-3.771, 1.8, 8.155], [-3.774, -5.919, 9.07], [-2.51, -0.321, 9.073], [-2.502, -3.883, 9.07], [-5.025, -0.319, 9.077], [-5.028, -3.876, 9.076], [-6.297, -2.359, 9.069], [-1.245, -2.353, 9.074], [-3.769, -2.35, 9.077], [-3.766, 1.205, 9.075], [-5.033, 3.242, 9.071], [-5.44, -1.239, 12.028], [-5.478, -4.286, 12.185], [-3.048, -6.187, 12.227], [-2.835, -2.92, 12.279], [-3.082, -0.037, 12.408], [-5.314, 1.523, 12.418], [-4.052, -1.753, 14.406], [-6.332, -0.2, 14.433], [-1.507, -0.823, 14.639], [-3.979, 1.026, 14.704], [-6.367, -2.993, 14.775], [-3.81, -4.73, 14.78], [-5.039, -0.853, 17.05], [-2.523, -2.639, 17.028], [-2.448, -5.553, 17.141], [-4.987, -3.786, 17.142], [-4.93, 2.288, 17.337], [-2.392, 0.504, 17.327], [-6.053, -2.687, 19.511], [-3.515, -4.472, 19.501], [-0.96, -0.187, 19.705], [-3.459, 1.61, 19.705], [-5.92, 0.456, 19.81], [-3.404, -1.33, 19.786]]}, "structure_relaxed_in_r2scan": {"lattice_angstrom": [[-5.035, 3.561, 0.0], [-2.518, -7.121, 0.0], [-1.982, 4.183, 38.111]], "species": ["Zr", "Zr", "Zr", "Zr", "Cu", "Cu", "Cu", "Cu", "Zr", "Zr", "Zr", "Zr", "H", "H", "H", "H", "H", "H", "H", "H", "H", "H", "C", "C", "C", "C", "C", "C", "C", "C", "C", "C", "C", "C", "C", "C", "C", "C", "C", "C", "C", "C", "C", "C", "C", "C", "C", "C", "C", "C", "C", "C", "C", "C", "C", "C", "C", "C", "C", "C", "C", "C", "C", "C", "C", "C", "C", "C", "C", "C", "C", "C", "C", "C", "C", "C", "C", "C", "C", "C", "C", "C", "C", "C", "C", "C", "C", "C", "C", "C", "C", "C", "C", "C", "C", "C", "C", "C", "C", "C", "C", "C", "C", "C", "C", "C", "C", "C", "C", "C", "C", "C", "C", "C", "C", "C", "C", "C", "C", "C", "C", "C", "C", "C", "C", "C", "C", "C", "C", "C", "C", "C", "C", "C", "C", "C", "C", "C", "C", "C", "C", "C", "C", "C", "C", "C", "C", "C", "C", "C", "C", "C", "C", "C", "C", "C", "C", "C", "C", "C", "C", "C", "C", "C", "C", "C", "C", "C", "C", "C", "C", "C", "H", "H", "H", "H", "H", "H", "H", "H", "H", "H", "Zr", "Zr", "Zr", "Zr", "Cu", "Cu", "Cu", "Cu", "Zr", "Zr", "Zr", "Zr", "Zr", "Zr", "Cu", "Cu", "Zr", "Zr", "Zr", "Zr", "Cu", "Cu", "Zr", "Zr"], "cartesian_positions_angstrom": [[-2.61, -1.574, -16.033], [-5.108, 0.218, -16.054], [-2.419, -7.303, -15.988], [-4.913, -5.482, -15.915], [-5.099, -2.545, -15.549], [-2.376, -4.518, -15.54], [-6.097, -4.244, -13.671], [-3.339, -6.237, -13.679], [-3.572, -3.365, -13.382], [-3.37, -0.114, -13.41], [-6.021, -1.489, -13.184], [-0.896, -1.958, -13.407], [-3.783, 1.213, -10.334], [-6.296, -2.361, -10.336], [-1.273, -2.35, -10.343], [-5.043, 3.246, -10.332], [-3.782, -5.914, -10.339], [-3.785, -2.347, -10.338], [-5.044, -3.887, -10.341], [-2.525, -3.874, -10.339], [-5.031, -0.318, -10.332], [-2.527, -0.322, -10.338], [-3.784, -5.325, -9.417], [-5.044, 2.653, -9.413], [-3.784, -1.765, -9.409], [-1.266, -1.762, -9.416], [-3.784, 1.801, -9.41], [-6.301, -1.757, -9.415], [-5.041, -4.471, -9.414], [-5.038, -0.907, -9.406], [-2.526, -0.913, -9.414], [-2.529, -4.468, -9.416], [-5.048, -3.56, -8.184], [-2.525, 0.002, -8.187], [-2.523, -3.557, -8.187], [-1.265, -2.674, -8.182], [-0.006, 0.004, -8.183], [-1.266, 0.886, -8.185], [-3.786, -2.681, -8.184], [-6.303, -2.671, -8.184], [-5.044, 0.001, -8.177], [-3.785, 0.885, -8.183], [-2.526, -4.448, -6.926], [-6.304, -1.781, -6.92], [-5.044, 2.671, -6.925], [-5.042, -0.892, -6.918], [-5.041, -4.451, -6.923], [-3.783, -1.784, -6.927], [-1.266, -1.783, -6.921], [-3.782, -5.343, -6.926], [-3.785, 1.78, -6.924], [-2.524, -0.889, -6.925], [-0.005, -0.0, -5.666], [-2.524, -3.562, -5.666], [-3.781, 0.891, -5.666], [-5.04, -3.562, -5.664], [-3.782, -2.669, -5.666], [-5.04, -0.0, -5.662], [-6.299, -2.672, -5.663], [-1.264, -2.672, -5.661], [-2.524, -0.001, -5.664], [-1.264, 0.892, -5.664], [-1.263, -1.778, -4.405], [-3.785, 1.779, -4.405], [-3.783, -1.782, -4.405], [-5.042, -4.452, -4.405], [-6.3, -1.783, -4.404], [-5.042, -0.891, -4.404], [-2.523, -4.451, -4.406], [-3.782, -5.342, -4.403], [-5.04, 2.675, -4.404], [-2.524, -0.89, -4.404], [-2.518, 0.0, -3.147], [-3.777, -2.67, -3.147], [-5.036, -3.561, -3.147], [-3.777, 0.89, -3.147], [0.0, 0.0, -3.147], [-1.259, -2.67, -3.147], [-2.518, -3.561, -3.147], [-1.259, 0.89, -3.147], [-5.036, 0.0, -3.147], [-6.294, -2.67, -3.147], [-3.777, -5.341, -1.888], [-2.518, -0.89, -1.888], [-3.777, -1.78, -1.888], [-5.036, -4.451, -1.888], [-6.294, -1.78, -1.888], [-5.036, 2.67, -1.888], [-1.259, -1.78, -1.888], [-2.518, -4.451, -1.888], [-3.777, 1.78, -1.888], [-5.036, -0.89, -1.888], [-2.518, -3.561, -0.629], [-1.259, 0.89, -0.629], [-2.518, 0.0, -0.629], [-3.777, -2.67, -0.629], [-5.036, 0.0, -0.629], [-6.294, -2.67, -0.629], [0.0, 0.0, -0.629], [-1.259, -2.67, -0.629], [-5.036, -3.561, -0.629], [-3.777, 0.89, -0.629], [-1.259, -1.78, 0.629], [-2.518, -4.451, 0.629], [-3.777, -5.341, 0.629], [-2.518, -0.89, 0.629], [-3.777, 1.78, 0.629], [-5.036, -0.89, 0.629], [-6.294, -1.78, 0.629], [-5.036, 2.67, 0.629], [-3.777, -1.78, 0.629], [-5.036, -4.451, 0.629], [0.0, 0.0, 1.888], [-1.259, -2.67, 1.888], [-2.518, -3.561, 1.888], [-1.259, 0.89, 1.888], [-5.036, -3.561, 1.888], [-3.777, 0.89, 1.888], [-5.036, 0.0, 1.888], [-6.294, -2.67, 1.888], [-2.518, 0.0, 1.888], [-3.777, -2.67, 1.888], [-6.294, -1.78, 3.147], [-5.036, 2.67, 3.147], [-1.259, -1.78, 3.147], [-2.518, -4.451, 3.147], [-3.777, -1.78, 3.147], [-5.036, -4.451, 3.147], [-3.777, 1.78, 3.147], [-5.036, -0.89, 3.147], [-3.777, -5.341, 3.147], [-2.518, -0.89, 3.147], [-2.515, -7.122, 4.407], [-2.515, -3.562, 4.405], [-5.032, -3.558, 4.404], [-6.291, -2.671, 4.405], [-1.255, -2.671, 4.404], [-5.031, -0.001, 4.406], [-1.257, 0.888, 4.401], [-2.516, -0.001, 4.405], [-3.772, -2.671, 4.405], [-3.773, 0.89, 4.403], [-5.033, 2.668, 5.663], [-3.774, 1.776, 5.663], [-2.515, -0.89, 5.662], [-2.517, -4.45, 5.663], [-3.776, -5.343, 5.66], [-5.035, -0.891, 5.663], [-3.775, -1.78, 5.662], [-5.034, -4.451, 5.66], [-6.295, -1.78, 5.662], [-1.256, -1.784, 5.664], [-1.254, 0.886, 6.919], [-7.55, -3.559, 6.923], [-5.032, -3.56, 6.922], [-2.512, 0.002, 6.921], [-1.253, -2.674, 6.924], [-2.515, -3.555, 6.922], [-3.772, 0.882, 6.921], [-5.031, -0.001, 6.925], [-6.291, -2.676, 6.92], [-3.775, -2.674, 6.921], [-2.512, -0.908, 8.152], [-2.517, -4.469, 8.148], [-5.034, -4.473, 8.151], [-5.034, -0.913, 8.156], [-6.296, -1.763, 8.148], [-3.774, -5.322, 8.148], [-3.77, -1.762, 8.152], [-5.03, 2.649, 8.151], [-1.254, -1.762, 8.152], [-3.774, 1.792, 8.15], [-3.772, -5.906, 9.076], [-2.512, -0.326, 9.076], [-2.519, -3.885, 9.076], [-5.029, -0.31, 9.077], [-5.03, -3.879, 9.073], [-6.299, -2.357, 9.072], [-1.25, -2.348, 9.077], [-3.774, -2.352, 9.078], [-3.775, 1.201, 9.072], [-5.028, 3.236, 9.076], [-5.44, -1.271, 11.933], [-5.527, -4.359, 12.176], [-3.056, -6.206, 12.156], [-2.85, -2.954, 12.134], [-3.087, -0.083, 12.426], [-5.36, 1.482, 12.417], [-4.051, -1.801, 14.287], [-6.358, -0.215, 14.297], [-1.512, -0.837, 14.661], [-4.005, 0.984, 14.738], [-6.352, -2.976, 14.809], [-3.814, -4.746, 14.786], [-5.056, -0.857, 17.049], [-2.543, -2.628, 17.003], [-2.459, -5.578, 17.155], [-4.988, -3.817, 17.157], [-4.93, 2.289, 17.351], [-2.384, 0.516, 17.335], [-6.026, -2.656, 19.525], [-3.48, -4.428, 19.509], [-0.915, -0.122, 19.71], [-3.422, 1.677, 19.706], [-5.866, 0.49, 19.853], [-3.353, -1.282, 19.81]]}}], "notes_on_the_results": {"notes": ["at hole barriers under 0.59 eV the Fermi level is inside r²SCAN's own valence band, whose holes may hold the barrier up", "the search could add or remove atoms at the chemical potentials given, as if from a reservoir, and the interface energy includes what that gained; had the two crystals been their only source, with pure elements left over, the same cells would give 0.88 J/m², or less if those elements reacted in turn"]}, "run_times": ["structure search with the learned potential PET-MAD, 3 runs (140 to 244 atoms): 719 to 1,849 s each on 16 vCPUs (AMD EPYC, Intel Xeon).", "r²SCAN relaxation in our DFT code, 2 runs (206 to 244 atoms): 221 to 761 s each on 16 vCPUs (AMD EPYC, Intel Xeon).", "r²SCAN single point in our DFT code, 2 runs (206 to 244 atoms): 478 to 923 s each on 16 vCPUs (AMD EPYC, Intel Xeon)."]}